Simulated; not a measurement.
{"formula": "SrHfV2O8", "space_group": "C2/m", "property": "spin–orbit splittings at the band edges", "method": {"name": "r²SCAN with spin–orbit coupling", "program": "dft", "known_error": "In our tests on 11 semiconductors with no atom heavier than tellurium, r²SCAN's split-off energies were typically 5% under the measured ones (in Carrier and Wei, arXiv:cond-mat/0403409), while its gaps are usually too narrow, and its spin splittings have had only one test against measurement (Sakano et al., arXiv:1205.3005)."}, "notes": ["The bands, and so the gap, were made self-consistent with spin–orbit coupling, with no atom moved.", "The crystal has an inversion, which with time reversal keeps every level twofold, so no band's spins are split.", "Coordinates of k are in the reciprocal axes of the conventional cell.", "The remaining notes are on the crystal's structure and ground state.", "In our tests on thirteen oxides of pentavalent V, the gap in r²SCAN was from 13% narrower than the measured one to 30% wider, and more often wider."], "structure": {"cell": {"a": 8.736, "b": 5.731, "c": 7.344, "beta": 91.18}, "sites": [["Sr", "2a", 0, 0, 0], ["Hf", "2c", 0, 0, 0.5], ["V", "4i", 0.366, 0, 0.7265], ["O", "4i", 0.2307, 0, 0.5578], ["O", "4i", 0.2875, 0, 0.9281], ["O", "8j", 0.025, 0.2449, 0.293]], "relaxed_in": "r²SCAN", "starting_structure": "a calculated one, made by putting other elements into a structure from the Materials Project or the Crystallography Open Database and relaxing it with the learned potential PET-OMat"}, "values": {"r²SCAN_gap_without_the_coupling_eV": 3.47, "r²SCAN_gap_with_the_coupling_eV": 3.47, "valence_top_at": "zone-boundary point k = (0, 0, 0.5)", "conduction_bottom_at": "Γ", "valence_spin_splitting_meV": 0, "valence_spin_splitting_coefficient_α_eV_Å": 0, "conduction_spin_splitting_meV": 0, "conduction_spin_splitting_coefficient_α_eV_Å": 0}, "ground_state": {"method": "r²SCAN", "program": "dft", "energy_above_hull_meV_per_atom": 1, "magnetic_order": "none"}, "notes_on_the_results": {"notes": ["Without the coupling, neither edge is a threefold level that lies clear of the other bands, so no split-off energy is given."]}, "run_times": {"this_property": ["r²SCAN+SOC single point with band energies (12 atoms, 48 k-points, with a search for the band edges over many further k-points): 8 s on 16 vCPUs (AMD EPYC)."]}}